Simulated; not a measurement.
{"formula": "Sr2Ir3AuSn4", "space_group": "P-4m2", "property": "relaxed structure and formation energy", "method": {"name": "r²SCAN", "program": "our DFT code", "known_error": "On alloys and other crystals with few anions or none in our tests, it missed measured formation enthalpies by 0.05 eV per atom and volumes by 1.5% on average."}, "notes": ["A learned potential took the relaxation's first steps, and DFT finished it. No distortion of lower symmetry was looked for, except any that an order of spins or orbitals brings, so the crystal may be unstable against one.", "The values with spin–orbit coupling rest on a further run, with no atom moved. All the others leave it out. In our tests on six compounds, our DFT code and VASP differed by 0.01 eV per atom on average in the coupling's effect on the formation energy.", "The hull is built from a list of measured and predicted phases of these elements, in the same method. Most of those were relaxed by a learned potential and then loosely by DFT, which in a few left the potential's cell as it was.", "In our tests the cohesive energies of 22 transition metals missed by 0.4 eV per atom on average, and a compound carries its elements' errors in proportion.", "The states at the Fermi level are averaged over about 0.1 eV.", "A label such as Ir1 counts that element's sites, in the structure's order.", "Our list of phases has no other structure of this formula, so none was compared.", "r²SCAN puts grey tin, the reference for Sn, about 0.1 eV per atom too far below white tin, the metal (against the real difference in Mehl et al., arXiv:2010.07168). So a metal's formation energy can be about 0.1 eV too high for each Sn atom, as our fit to measured intermetallics also finds, with a wide scatter. That changes its energy above the hull only where elemental Sn is a competing phase."], "structure": {"cell": {"a": 4.625, "c": 10.736}, "sites": [["Sr", "2g", 0, 0.5, 0.2482], ["Ir", "1a", 0, 0, 0], ["Ir", "2g", 0, 0.5, 0.6257], ["Au", "1b", 0.5, 0.5, 0], ["Sn", "1c", 0.5, 0.5, 0.5], ["Sn", "1d", 0, 0, 0.5], ["Sn", "2g", 0, 0.5, 0.8689]], "relaxed_in": "r²SCAN", "before_relaxation": {"source": "a calculated one from the Alexandria database", "space_group": "P-4m2", "cell": {"a": 4.687, "c": 10.72}, "sites": [["Sr", "2g", 0, 0.5, 0.2479], ["Ir", "1a", 0, 0, 0], ["Ir", "2g", 0, 0.5, 0.6242], ["Au", "1b", 0.5, 0.5, 0], ["Sn", "1c", 0.5, 0.5, 0.5], ["Sn", "1d", 0, 0, 0.5], ["Sn", "2g", 0, 0.5, 0.8694]]}}, "values": {"formation_energy_eV_per_atom": -0.5, "energy_above_hull_meV_per_atom": 67, "cohesive_energy_eV_per_atom": 4.64, "band_gap_eV": 0.0, "states_at_fermi_level_per_eV_per_atom": 0.61, "unenhanced_sommerfeld_coefficient_mJ_per_K2_per_mol_of_atoms": 1.44, "density_g_per_cm3": 10.29, "volume_Å3_per_atom": 22.97, "magnetic_order": "none", "formation_energy_with_spin_orbit_eV_per_atom": -0.49, "band_gap_with_spin_orbit_eV": 0.0, "states_at_fermi_level_with_spin_orbit_per_eV_per_atom": 0.61, "dimensions_of_bonding": 3, "is_polar": false, "nearest_neighbours_Å": {"Ir–Sn": 2.61, "Au–Sn": 2.71, "Sr–Sn": 3.5}, "neighbours": {"Sr": "8 Sn (4 at 3.50 and 4 at 3.56 Å), 6 Ir (2 at 3.53 and 4 at 3.54 Å) and 2 Au at 3.53 Å [1 more Sn at 4.07 Å]", "Ir1": "4 Sn at 2.71 Å, 4 Au at 3.27 Å and 4 Sr at 3.53 Å", "Ir2": "5 Sn (1 at 2.61 and 4 at 2.68 Å) and 4 Sr at 3.54 Å", "Au": "4 Sn at 2.71 Å, 4 Ir at 3.27 Å and 4 Sr at 3.53 Å", "Sn1 and Sn2": "4 Ir at 2.68 Å, 4 Sn at 3.27 Å and 4 Sr at 3.56 Å [distorted cuboctahedron]", "Sn3": "3 Ir (1 at 2.61 and 2 at 2.71 Å), 2 Au at 2.71 Å and 4 Sr at 3.50 Å [1 more Sr at 4.07 Å]"}, "lowest_mixture_of_other_formulas": [{"formula": "SrIr2Sn2", "space_group": "P4/nmm", "share_of_atoms": 0.5, "formation_energy_eV_per_atom": -0.524, "structure_is_from": "OQMD"}, {"formula": "SrIr4Sn6", "space_group": "I-42m", "share_of_atoms": 0.275, "formation_energy_eV_per_atom": -0.45, "structure_is_from": "OQMD"}, {"formula": "SrAuSn", "space_group": "Pnma", "share_of_atoms": 0.15, "formation_energy_eV_per_atom": -0.815, "structure_is_from": "the Materials Project"}, {"formula": "SrAu2", "space_group": "Imma", "share_of_atoms": 0.075, "formation_energy_eV_per_atom": -0.793, "structure_is_from": "the Materials Project"}], "energy_above_that_mixture_meV_per_atom": 67}, "notes_on_the_results": {"notes": ["The formation energy is relative to fcc Sr (ferromagnetic in r²SCAN, unlike the real metal; the moments lower it by about 8 meV per atom), fcc Ir, fcc Au and grey Sn.", "No lower state came from starting with parallel or opposed spins."]}, "run_times": {"relaxation_and_ground_state": ["The learned potential PET-MAD, first guess at the structure, which DFT may not use (10 atoms): 16 s on 4 vCPUs (AMD EPYC).", "Our DFT code, r²SCAN single point, 6 runs (10 atoms): from 21 s (144 k-points, light settings) to 75 s (144 k-points, spin-polarised, light settings) on 4 vCPUs, summing to 4.6 min.", "Our DFT code, r²SCAN single point, 3 runs (20 atoms, 72 k-points, spin-polarised, light settings): 45 to 66 s each on 16 vCPUs, summing to 2.7 min.", "Our DFT code, r²SCAN relaxation (10 atoms, 192 k-points, 6 steps): 25 s on 16 vCPUs (AMD EPYC).", "Our DFT code, r²SCAN single point with band energies (10 atoms, 196 k-points, bands at 111 k-points): 17 s on 16 vCPUs (AMD EPYC).", "Our DFT code, r²SCAN single point with density of states (10 atoms, 147 k-points, 1,176-point k-mesh for the density of states): 12 s on 16 vCPUs (AMD EPYC).", "Our DFT code, r²SCAN+SOC single point with density of states (10 atoms, 147 k-points, 1,176-point k-mesh for the density of states): 1.8 min on 16 vCPUs (AMD EPYC).", "Together these used 1.8 vCPU-hours."]}}